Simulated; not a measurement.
{"property": "adsorption energy", "adsorbate": "hexyne", "adsorbate_name": "3-hexyne", "adsorbate_formula": "C6H10", "surface": "Mo(110), with half a layer of O in threefold hollows (2×1)", "series": ["Adsorption of hexyne on metals with adsorbed O, changing the metal, with its usual cover of O", "Adsorption of hexyne on the metals, nitrides and oxides that meet in selective deposition, changing the surface"], "definition": "The energy of the slab with one adsorbate, less those of the relaxed clean slab and the free adsorbate, so that a negative one means binding. It has no zero-point, thermal or spin–orbit term.", "method": "Plane-wave PAW DFT, with a dipole correction and Gaussian smearing of 0.2 eV, extrapolated to none. r²SCAN+rVV10 relaxed the slabs at a cutoff of 570 eV with a Γ-centred 3×3 mesh. rev-vdW-DF2 and vdW-DF2 each relaxed the lowest structure and its references again, with no search of its own (so a looser form may be lower in it) and with the slab scaled to its own lattice, at 510 eV (570 for vdW-DF2). The free adsorbate is in a box, at Γ with 0.01 eV of smearing, relaxed from a conformer that the learned potential OrbMol chose. The DFT code's cutoffs are the middle of a smooth edge, and its single points have its search for lower electronic states. The slab's runs have no spin.", "slab": "The slab was cut from the bulk crystal, with 4 atomic layers. The lowest 2 are held at the bulk's places. Its cell has 64 Mo and 8 O, and one adsorbate on one side, which is 0.89 per nm².", "search": "The learned potential PET-MAD with D3 and another learned potential proposed poses from 240 starts and 48 further moves. DFT took a few steps in 10 trials, and went on to relax 2. The search was for the whole molecule, and didn't look for its reactions, whose products may lie much lower. Starts were put in contact, so a barrier may lie between the gas and a structure here.", "known_errors": "This sort of face wasn't checked against measurements. On others r²SCAN+rVV10 mostly bound small adsorbates too strongly, with mean errors of 23% for atoms, radicals and CO on bare metals, 31% for other molecules there and 41% on bare conducting compounds. Against the RPA on its own structures, on Cu, Ru, Mo and TiN, r²SCAN+rVV10 bound molecules more strongly by 0.42 eV on average (44%, in 38 cases), and atoms and radicals by 0.45 eV (12%, in 17). rev-vdW-DF2 did so by 21% and 13%. In 70 random cases, two searches that were at least as thorough as this one differed by over 0.05 eV in five (by up to 1.2 eV, or about 50%), and in a sixth only one of them found a minimum with the molecule whole. So a lower structure is missed in a few per cent or more. In 25 cases, 1.3 to 2 times the area moved the energy by 0.02 eV on average (1%), and 0.19 at most. On ten metallic faces two more held layers moved CO's and O's energies by 0.06 eV on average (2%), and by 0.13 at most.", "notes": ["The pattern of O is borrowed from W(110)."], "adsorption_energy_eV": {"r²SCAN+rVV10": -3.54, "rev-vdW-DF2": -3.25, "vdW-DF2": -1.87}, "agreement": "The 3 functionals agree on the sign. They span 1.67 eV, or 47% of r²SCAN+rVV10's value.", "in_r²SCAN+rVV10": {"geometry": {"about": "A bond here is a distance within 0.4 Å of the sum of two covalent radii, or 0.3 Å with H.", "binding": "2 of its C are each bonded to 3 Mo of the surface. Within the slab 2 Mo–O bonds opened and 2 Mo–O bonds formed.", "bonds_to_the_surface": {"adsorbate C (which had bonds to 2 C) to surface Mo (which had 1 O among its neighbours)": {"ang": [2.17, 2.36, 2.38], "bond_index_ICOBI": [0.54, 0.27, 0.27]}, "adsorbate C (which had bonds to 2 C) to surface Mo (which had 2 O among its neighbours)": {"ang": [2.18, 2.26, 2.37], "bond_index_ICOBI": [0.58, 0.34, 0.26]}}, "height_of_its_lowest_C_over_the_outermost_O_ang": 0.44, "its_most_changed_bonds_free_and_adsorbed_ang": {"C–C": [[1.205, 1.414], [1.453, 1.522], [1.453, 1.521], [1.532, 1.527]]}, "largest_move_in_the_slab_but_for_H_ang": {"O": 2.54}, "shortest_distance_to_its_periodic_images_ang": 5.45}, "parts_of_the_energy_eV": {"straining_the_slab": 0.59, "straining_the_adsorbate": 3.61, "between_its_periodic_images_without_the_slab": 0.01, "joining_the_two_in_those_shapes": -7.75}, "rVV10's_term_within_the_whole_eV": -0.7, "bader_charges_e": {"net_on_the_adsorbate's_atoms": -0.89, "at_its_closest_bonds_before_and_after": {"surface Mo (which had 2 O among its neighbours)": [0.62, 0.58], "adsorbate C (which had bonds to 2 C)": [-0.21, -0.59], "surface Mo (which had 1 O among its neighbours)": [0.37, 0.66]}}, "dipole_of_the_free_adsorbate_debye": 0.13, "work_function_clean_and_covered_eV": [5.17, 4.56], "d_band_centre_of_the_clean_site_from_the_fermi_level_eV": {"Mo": -0.37}, "other_relaxed_structures": [{"binding": "2 of its C are each bonded to 3 Mo of the surface. Within the slab 4 Mo–O bonds opened and 4 Mo–O bonds formed.", "closest_bonds": ["adsorbate C (which had bonds to 2 C) to surface Mo (which had 1 O among its neighbours), 2.15 Å", "adsorbate C (which had bonds to 2 C) to surface Mo (which had 2 O among its neighbours), 2.17 Å"], "energy_from_the_same_zero_eV": -3.5}], "structure": {"about": "In Å, from the slab's nearest atom, with z along the outward normal.", "cell_ang": [[10.891, 0.0, 0.0], [-3.63, 10.268, 0.0], [0.0, 0.0, 32.0]], "adsorbate": ["C -2.58 3.38 3.39", "C -3.05 1.99 2.94", "C -2.45 1.59 1.60", "C -1.31 0.76 1.55", "C -0.71 0.07 2.77", "C 0.01 0.98 3.76", "H -2.89 3.58 4.41", "H -3.01 4.15 2.75", "H -1.49 3.47 3.33", "H -4.14 1.98 2.88", "H -2.77 1.24 3.69", "H -1.53 -0.48 3.26", "H -0.01 -0.71 2.45", "H 0.74 1.60 3.24", "H 0.54 0.37 4.49", "H -0.68 1.63 4.29"], "nearest_atoms_of_the_slab": ["Mo 0.00 0.00 0.00", "Mo -3.52 2.44 -0.10", "Mo -2.66 -0.09 -0.04", "Mo -0.94 2.50 0.00", "O -4.88 3.38 1.10", "O 1.51 0.85 1.11", "O 0.53 3.39 1.15", "O 2.32 -1.80 1.10", "O -3.16 -1.75 1.12", "Mo -1.83 5.13 -0.08", "Mo -4.43 5.01 -0.04", "O -6.59 0.81 1.12", "Mo 0.90 -2.58 -0.11", "O -0.43 5.92 1.11", "Mo -1.72 -2.69 -0.02", "Mo 1.87 2.47 -0.06", "Mo -6.34 2.50 -0.03", "O -5.89 5.93 1.08", "Mo 2.84 -0.14 -0.01", "Mo -5.41 -0.12 -0.17", "Mo -1.73 1.18 -2.29"]}}, "as_the_other_functionals_relaxed_it": {"rev-vdW-DF2": {"lattice_longer_by_percent": 0.1, "bond_from_its_C_to_Mo_ang": 2.17}, "vdW-DF2": {"lattice_longer_by_percent": 2.7, "bond_from_its_C_to_Mo_ang": 2.25}}, "orbital_levels_from_the_vacuum_eV": {"about": "An empty level within 1.2 eV of the vacuum is left out.", "r²SCAN+rVV10": {"free_adsorbate": {"highest_filled": -6.05}}}, "runs_below": "They are those on the slab with its adsorbate, and any that ran out of memory. The references' had like inputs, and are left out with their warnings. The first steps were stopped after six on purpose, which the DFT code can call a failure.", "run_times": ["run in the DFT code that needed more memory, 3 runs: 30 to 107 s each on 8 vCPUs (AMD EPYC).", "relaxations with a learned potential, and not DFT (88 atoms): 48 s on one shared H100.", "search for poses with the learned potential PET-MAD-S 1.6.0 and D3 (88 atoms): 696 s on 16 vCPUs (Intel Xeon).", "r²SCAN+rVV10 first steps from several poses in the DFT code, 3 runs (88 atoms): 1,351 to 2,522 s each on 8 vCPUs (AMD EPYC).", "r²SCAN+rVV10 relaxation, 2 runs (88 atoms): 440 to 615 s each on 8 vCPUs (AMD EPYC).", "r²SCAN+rVV10 single point, 2 runs (88 atoms): 224 to 456 s each on 16 vCPUs (AMD EPYC).", "rev-vdW-DF2 relaxation (88 atoms): 480 s on 8 vCPUs (AMD EPYC).", "rev-vdW-DF2 single point (88 atoms): 83 s on 16 vCPUs (AMD EPYC).", "vdW-DF2 relaxation (88 atoms): 521 s on 16 vCPUs (AMD EPYC).", "vdW-DF2 single point (88 atoms): 135 s on 16 vCPUs (AMD EPYC)."]}